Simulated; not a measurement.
{"formula": "Ba2YGaTe5", "space_group": "Cmc2_1", "property": "large polarons", "method": {"name": "r²SCAN+rVV10, by Fröhlich's model and Feynman's solution of it, from the band masses, the Born charges and the vibrations at Γ, with the response to a field in r²SCAN", "program": "dft", "known_error": "In our tests on six simple semiconductors and halides, the electrons' coupling lay within 20% of the value that follows from measurements in five (listed by Devreese, arXiv:cond-mat/0004497) and was half of it in CuCl (whose measured phonon we took from memory), and holes, edges of d or f bands and compounds of Pb, Bi or Po weren't tested."}, "notes": ["Spin–orbit coupling is left out. Where an edge is made of the levels of Te, other than s levels, it can change that carrier's mass severalfold, and the other values change with the mass.", "Masses are in electron masses, at the polar phonons' energy from each band edge, and α is the Fröhlich coupling. The model leaves out short-range forces, which can trap a carrier whatever its α.", "The remaining notes are on the crystal's structure and ground state.", "Without spin–orbit coupling, a narrow gap in r²SCAN+rVV10 of a compound of Sb, Te, Hg or Tl can be too wide as well as too narrow.", "With spin–orbit coupling a gap in r²SCAN+rVV10 is usually too narrow, so it needn't be nearer the real one than the gap without."], "caution": "Some of these results are doubtful; see the notes after them.", "structure": {"cell": {"a": 4.467, "b": 20.16, "c": 14.149}, "sites": [["Ba", "4a", 0, 0.1215, 0], ["Ba", "4a", 0, 0.1268, 0.3612], ["Y", "4a", 0, 0.204, 0.6625], ["Ga", "4a", 0, 0.4405, 0.2609], ["Te", "4a", 0, 0.0439, 0.653], ["Te", "4a", 0, 0.2969, 0.0175], ["Te", "4a", 0, 0.3126, 0.3168], ["Te", "4a", 0, 0.3518, 0.6795], ["Te", "4a", 0, 0.4984, 0.9207]], "relaxed_in": "r²SCAN+rVV10", "starting_structure": "a measured one from the Crystallography Open Database"}, "values": {"electron_frohlich_coupling": null, "electron_polaron_binding_meV": null, "electron_polaron_mass_m_e": null, "hole_frohlich_coupling": null, "hole_polaron_binding_meV": null, "hole_polaron_mass_m_e": null, "mean_longitudinal_polar_phonon_meV": null}, "ground_state": {"method": "r²SCAN+rVV10", "program": "dft", "energy_above_hull_meV_per_atom": 0, "magnetic_order": "none"}, "notes_on_the_results": {"notes": ["A polar vibration is so soft that the coupling depends on small errors in the forces. The lowest polar one lies at 22 cm⁻¹, and its kinetic energy is 63% Te and 25% Ba. Adding (2.5 meV)² to the square of each vibration's energy changes the coupling by more than our limit of 8%.", "ε∞ is 7.57 and ε₀ is 14.0, and 1/ε∞ − 1/ε₀, as a mean over directions, is 0.0610. The longitudinal polar modes that screen most lie between 6 and 24 meV. One mean stands for them only roughly. Of all this, only ε∞ counts as a value.", "Electrons, at Γ: the conductivity mass is 0.21, and α uses ⟨√m⟩² = 0.23. Summed over the polar modes, α is 0.91, and with a mean phonon of 16 meV the length √(ħ/2mω) is 32.0 Å. The polaron is bound by 14.6 meV, and its mass is 0.25. With the band's anisotropy, the coupling is taken to add to the polaron's mass as α = 1.01 would in a round band. By direction and band, the masses run from about 0.12 to 0.66 or more, so one mass stands for them only roughly. None of these numbers for the electrons counts as a value, since they rest on that soft vibration.", "Holes, at Γ: the conductivity mass is 0.45, and α uses ⟨√m⟩² = 0.60. Summed over the polar modes, α is 1.42, and with a mean phonon of 16 meV the length √(ħ/2mω) is 19.8 Å. The polaron is bound by 23.3 meV, and its mass is 0.68. With the band's anisotropy, the coupling is taken to add to the polaron's mass as α = 2.13 would in a round band. By direction and band, the masses run from about 0.16 to 1.5 or more, so one mass stands for them only roughly. None of these numbers for the holes counts as a value, since they rest on that soft vibration.", "With so narrow a calculated gap, ε∞ and a light band's mass can be far off, and the polarons' values with them."]}, "run_times": {"this_property": ["r²SCAN+rVV10 finite-difference Γ-point phonons with their ground state (18 atoms, 81 k-points): 27 s on one H100 GPU.", "r²SCAN DFPT permittivity and Born charges with their ground state (18 atoms, 81 k-points, further k-points of its own for the field's response): 3.2 min on 16 vCPUs (AMD EPYC).", "r²SCAN+rVV10 single point with band energies (18 atoms, 40 k-points, bands at 56 k-points): 31 s on 16 vCPUs (AMD EPYC).", "Together these used 59 vCPU-minutes and 27 s of an H100."]}}